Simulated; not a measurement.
{"formula": "NiZn", "space_group": "P4/mmm", "property": "Raman spectrum", "method": {"name": "harmonic modes at Γ, from force constants by perturbation theory in r²SCAN", "program": "The DFT code, with our own scripts for the modes and their symmetries", "known_error": "In our tests on 8 metals, half of 23 measured Raman lines were met within 2.1%, but three were 13 to 15% off."}, "notes": ["The k-points can move a metal's low modes far: in our tests a denser mesh raised one by half in one metal, and made a large imaginary one real in another."], "caution": "The crystal's structure or ground state is in some doubt; see the notes after the results.", "values": {"lines_allowed_by_symmetry": 0, "strongest_line_cm-1": null, "strongest_line_percent_of_area": null, "strongest_line_efficiency_1e-9_per_cm_per_sr": 0, "total_efficiency_1e-9_per_cm_per_sr": 0, "lines": [], "optical_modes_by_where_symmetry_allows_them": {"infrared": "A2u + Eu"}}, "structure": {"cell": {"a": 2.692, "c": 3.192}, "sites": [["Ni", "1a", 0, 0, 0], ["Zn", "1d", 0.5, 0.5, 0.5]], "relaxed_in": "r²SCAN", "starting_structure": "a measured one from the Crystallography Open Database"}, "ground_state": {"method": "r²SCAN", "program": "dft", "energy_above_hull_meV_per_atom": 0, "magnetic_order": "none"}, "notes_on_the_results": {"notes": ["There is no first-order Raman line. Weaker scattering by pairs of phonons isn't calculated.", "A separate calculation of its harmonic spectrum, by frozen waves, found no imaginary mode at its own wavevectors.", "The remaining notes are on the crystal's structure and ground state.", "Its volume ends 5% smaller than in the measured structure from which it began, which is beyond the usual error."]}, "run_times": {"this_property": ["r²SCAN DFPT Γ-point phonons with their ground state (2 atoms, 8,670 k-points): 98 s on 16 vCPUs (AMD EPYC)."]}}